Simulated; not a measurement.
{"formula": "NiSeO4", "space_group": "C2/c", "property": "altermagnetism and spin splitting", "method": {"name": "r²SCAN+U (U = 2.4 eV on Ni)", "program": "dft", "known_error": "Its classing of a given order agreed with a second analysis for all 137 antiferromagnets in our tests, and r²SCAN overstated the largest splitting by 40% in the one metal that we set against photoemission (Yang et al., arXiv:2405.12575)."}, "notes": ["These values belong to the calculated collinear order, which may well not be the real one, and another order would have others.", "In the calculated order, spins are opposed in all of the Ni–Ni pairs at 4.66 Å and in none at 4.90 Å. The real crystal's pattern can be another.", "The remaining notes are on the crystal's structure and ground state.", "In our tests on oxides of divalent Mn or Ni, the gap in r²SCAN with a U was mostly too narrow, by up to 1.8 eV.", "r²SCAN+U can choose the wrong magnetic order, or give one to a crystal that really has none."], "caution": "Some of these results are doubtful; see the notes after them.", "values": {"is_altermagnet": true, "largest_spin_moment_within_a_sphere_μB": 1.7, "wave_type": "d", "mean_splitting_in_the_top_1_eV_of_filled_states_eV": 0.037, "mean_splitting_in_the_bottom_1_eV_of_empty_states_eV": 0.01, "largest_splitting_in_those_filled_states_eV": 0.171, "is_clearly_below_other_sorts_of_order": false, "best_other_order_less_best_altermagnet_meV_per_magnetic_atom": -0.1}, "structure": {"cell": {"a": 8.022, "b": 5.634, "c": 7.42, "beta": 96.61}, "sites": [["Ni", "4c", 0.25, 0.25, 0], ["Se", "4e", 0, 0.0965, 0.25], ["O", "8f", 0.0176, 0.2597, 0.0689], ["O", "8f", 0.1766, 0.0581, 0.7793]], "relaxed_in": "r²SCAN+U (U = 2.4 eV on Ni)", "starting_structure": "a calculated one from the Alexandria database"}, "ground_state": {"method": "r²SCAN+U", "program": "dft", "energy_above_hull_meV_per_atom": 124, "magnetic_order": "antiferromagnetic"}, "notes_on_the_results": {"notes": ["It is an altermagnet, of d-wave type. No translation or inversion takes one spin's atoms to the other's, but a twofold rotation does. So the two spins' bands are split, with a sign that changes across two surfaces through Γ. Of the orders that were searched, the best that isn't an altermagnet lies within 0.5 meV per Ni of it, which is too close to rank. That compares the best order of each sort on the structure and k-points of the search's rougher runs, and so leaves out what each gains by relaxing. An order that alternates from cell to cell is no altermagnet. For each of the 5 distinct ways to double the cell, the one that is most like this order was also run, with no atom moved from this order's own relaxed structure. The lowest of those, which alternates across the (100) planes, lies within 0.5 meV per Ni of it, which is too close to rank. The energy that is given for the best other order counts the lowest of the doubled cells too.", "The splittings leave out spin–orbit coupling, and are between each band and the same band of the other spin at its k-point. A mean splitting is over a mesh of 1,009 k-points that is skewed to keep off the planes where symmetry allows no splitting. The largest splitting found in the top 1 eV of the filled states is 0.17 eV, between −0.95 and −0.77 eV from the valence top, at a point near k = (0.71, 0.34, −0.38). Bands are paired in order of energy, which understates a splitting where they cross. Here k is in the reciprocal axes of the conventional cell.", "The remaining notes are on the crystal's structure and ground state.", "The crystal lies 124 meV per atom above another structure of this formula, a measured one (COD 1537319) in space group Cmcm."]}, "run_times": {"this_property": ["r²SCAN+U single point with band energies (12 atoms, 256 k-points, bands at 504 k-points, spin-polarised): 36 s on 16 vCPUs (Intel Xeon).", "r²SCAN+U single point, 6 runs (spin-polarised): from 9 s (12 atoms, 128 k-points) to 35 s (24 atoms, 64 k-points) on 16 vCPUs, summing to 2.3 min.", "Together these used 46 vCPU-minutes."]}}